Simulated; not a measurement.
{"formula": "CaV2O6", "space_group": "C2/m", "property": "relaxed structure and ground state", "method": {"name": "revPBE+D3", "program": "dft", "in_general": "The crystal is relaxed with density functional theory in a plane-wave PAW code, using revPBE+D3, with spin. That is revPBE, a GGA functional, with the D3(BJ) correction for dispersion forces. DFT starts from a learned potential's guess (PET-MAD or PET-OMat) where that lies near the starting structure, and from the starting structure too where the guess goes far. A few collinear magnetic orders are tried wherever a moment survives, and the relaxation keeps the starting symmetry unless such an order lowers it. All this is at 0 K, for perfectly ordered crystals, without zero-point energy, spin–orbit coupling or a Hubbard U."}, "structure": {"cell": {"a": 9.402, "b": 3.58, "c": 7.148, "beta": 111.48}, "sites": [["Ca", "2a", 0, 0, 0], ["V", "4i", 0.1884, 0, 0.641], ["O", "4i", 0.0303, 0, 0.6948], ["O", "4i", 0.3043, 0, 0.4355], ["O", "4i", 0.3308, 0, 0.868]], "relaxed_in": "revPBE+D3", "starting_structure": "a calculated one from the Materials Project", "before_relaxation": {"space_group": "C2/m", "cell": {"a": 10.053, "b": 3.643, "c": 7.138, "beta": 104.05}, "sites": [["Ca", "2a", 0, 0, 0], ["V", "4i", 0.2327, 0, 0.6695], ["O", "4i", 0.0832, 0, 0.723], ["O", "4i", 0.2498, 0, 0.3978], ["O", "4i", 0.3567, 0, 0.8769]]}}, "values": {"volume_Å3_per_atom": 12.44, "density_g_per_cm3": 3.53, "formation_energy_eV_per_atom": -2.471, "band_gap_eV": 2.65, "least_direct_gap_eV": 2.74, "magnetic_order": "none"}, "notes_on_the_results": {"notes": ["Relaxed CaV₂O₆: space group C2/m, 9 atoms in the primitive cell, 12.44 Å³ per atom, 3.53 g/cm³", "Neighbours: Ca has 6 O (2 at 2.30 and 4 at 2.35 Å) [CaO₆ octahedron, angles 81 to 99°]. V has 5 O (4 at 1.67 to 1.88 and 1 at 2.13 Å) [distorted VO₅ square pyramid; 1 more O at 2.52 Å]. O1 has 1 V at 1.67 Å and 1 Ca at 2.30 Å. O2 has 3 V (2 at 1.88 and 1 at 2.13 Å, the nearest two 144° apart). O3 has 1 V at 1.68 Å and 2 Ca at 2.35 Å. The shortest V–V distance is 3.21 Å, Ca–Ca 3.58 Å and Ca–V 3.59 Å.", "DFT ends in this structure both from the starting structure and from a learned potential's guess.", "Formation energy: −2.471 eV per atom, from fcc Ca (space group Fm-3m), bcc V (space group Im-3m) and O₂ molecules.", "Magnetism: no moments survive from a start with parallel spins.", "Band gap (revPBE+D3): 2.65 eV, indirect, from a point near k = (0.49, 0.39, 0.07) to the zone-boundary point k = (1, 0, 0). The least direct gap is 2.74 eV, at a point near k = (0.54, 0.36, 0.03). Here k is in the reciprocal axes of the conventional cell."]}, "run_times": {"this_calculation": ["revPBE+D3 single point, 3 runs (9 atoms): from 7 s (80 k-points, spin-polarised) to 8 s (100 k-points, spin-polarised) on 4 vCPUs, summing to 22 s.", "revPBE+D3 relaxation, 5 runs (9 atoms): from 4 s (100 k-points, 2 steps) to 29 s (100 k-points, 12 steps) on 4 vCPUs, summing to 64 s.", "revPBE+D3 single point with band energies, 3 runs (9 atoms, 100 k-points): from 6 s (bands at 156 k-points) to 9 s (bands at 29 k-points) on 4 vCPUs, summing to 22 s.", "s-dftd3, D3 dispersion energies at several volumes (9 atoms): 1 s on 4 vCPUs (AMD EPYC).", "Together these used 7.3 vCPU-minutes."]}}